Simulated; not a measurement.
{"formula": "BAsO3", "space_group": "P2_1/c", "property": "one free layer's structure and bands, and the energy to peel it off the crystal", "method": {"name": "r²SCAN+rVV10, with HSE06 for the gap that is marked so", "program": "dft", "known_error": "In our tests its exfoliation energies lay within the wide scatter of measurements for three crystals and 35% under the one measurement for a fourth, the gaps of 11 monolayers were on average a fifth narrower than tunnelling spectra give on a substrate (which itself narrows them), and the ionisation energies of three dichalcogenides were within 0.15 eV of the usual values on a substrate, so that with the narrow gaps their affinities came out 0.4 to 0.6 eV too large, while wide-gap BN's ionisation energy was 1.5 eV too small. Those tests were all without HSE06."}, "notes": ["Energies are for each Å² that the layer has in the crystal.", "The layer's values leave out spin–orbit coupling.", "The layer was relaxed with about 14 Å of vacuum between its images, keeping its symmetry, and wasn't tested for distortions or unstable vibrations. Its cell is converged to about 0.3% by its stress, with any steps made between relaxations in fixed cells.", "The space group and the ground state are the bulk crystal's, as are the sizes of the errors in the later notes, though their warnings about the method hold for the layer too.", "The remaining notes are on the crystal's structure and ground state.", "The gap in r²SCAN+rVV10 is typically 20 to 30% too narrow, by our tests."], "caution": "Some of these results are doubtful; see the notes after them.", "values": {"exfoliation_energy_meV_per_Å2": 20.3, "exfoliation_energy_meV_per_atom": 41, "layer_band_gap_eV": 5.13, "layer_gap_is_direct": true, "layer_valence_top_at": "Γ", "layer_conduction_bottom_at": "Γ", "layer_band_gap_hse06_eV": 6.05, "layer_ionisation_energy_eV": 7.01, "layer_electron_affinity_eV": 1.88, "layer_magnetic_order": "none", "layer_thickness_between_outermost_nuclei_Å": 3.73, "layer_strain_when_freed_percent": {"least": -1.1, "greatest": 4.2}, "layer_spacing_in_the_crystal_Å": 6.19, "shortest_contact_between_layers_Å": 2.82}, "structure": {"free_layer": {"layer_group_in_its_standard_setting": "p2_1/b11", "cell": {"a": 5.098, "b": 8.167, "gamma": 90.0}, "columns": ["element", "x", "y", "height_Å"], "atoms": [["B", 0.2485, 0.0724, -1.24], ["B", 0.2515, 0.5724, -1.24], ["B", 0.7485, 0.4276, 1.24], ["B", 0.7515, 0.9276, 1.24], ["As", 0.634, 0.3256, -1.434], ["As", 0.866, 0.8256, -1.434], ["As", 0.134, 0.1744, 1.434], ["As", 0.366, 0.6744, 1.434], ["O", 0.1623, 0.9339, -1.865], ["O", 0.3377, 0.4339, -1.865], ["O", 0.0039, 0.6254, -1.567], ["O", 0.4961, 0.1254, -1.567], ["O", 0.0909, 0.1547, -0.342], ["O", 0.4091, 0.6547, -0.342], ["O", 0.5909, 0.3453, 0.342], ["O", 0.9091, 0.8453, 0.342], ["O", 0.5039, 0.8746, 1.567], ["O", 0.9961, 0.3746, 1.567], ["O", 0.6623, 0.5661, 1.865], ["O", 0.8377, 0.0661, 1.865]], "relaxed_in": "r²SCAN+rVV10"}, "bulk_crystal": {"cell": {"a": 6.453, "b": 4.891, "c": 8.257, "beta": 106.56}, "sites": [["B", "4e", 0.2085, 0.2431, 0.1276], ["As", "4e", 0.234, 0.6528, 0.3826], ["O", "4e", 0.0536, 0.0861, 0.1684], ["O", "4e", 0.2723, 0.4954, 0.1972], ["O", "4e", 0.31, 0.151, 0.0133]], "relaxed_in": "r²SCAN+rVV10", "starting_structure": "a calculated one from the Open Quantum Materials Database"}}, "ground_state": {"method": "r²SCAN+rVV10", "program": "dft", "energy_above_hull_meV_per_atom": 44, "magnetic_order": "none"}, "notes_on_the_results": {"notes": ["Where the edges lie is less sure than the gap, since other valleys may come close.", "In HSE06, by the DFT code, at the same positions and without spin–orbit coupling, the layer's gap is 6.05 eV, direct or nearly so. The crystal's gap in HSE06 is 5.57 eV.", "The shortest contact between the crystal's layers is As–O, which may be partly a chemical bond, unlike those in the van der Waals crystals of our tests."]}, "run_times": {"this_property": ["r²SCAN+rVV10 single point, 10 runs (20 atoms, 75 k-points): 6 to 11 s each on 16 vCPUs (AMD EPYC), summing to 78 s.", "r²SCAN+rVV10 single point, 3 runs (20 atoms): from 14 s to 17 s (both of those: 15 k-points, cell with vacuum) on 4 vCPUs (AMD EPYC), summing to 47 s.", "r²SCAN+rVV10 relaxation in a fixed cell, 6 runs (20 atoms, 15 k-points, cell with vacuum): from 11 s (8 steps) to 19 s (7 steps) on 16 vCPUs (AMD EPYC), summing to 85 s.", "r²SCAN+rVV10 single point with band energies, 2 runs (20 atoms, 15 k-points, cell with vacuum): 10 s (bands at 14 k-points) and 14 s (bands at 42 k-points) on 16 vCPUs (AMD EPYC).", "HSE06 single point with band energies (20 atoms, 8 k-points, bands at 3 k-points, cell with vacuum): 30 s on 32 vCPUs (AMD EPYC).", "HSE06 single point with band energies (20 atoms, 24 k-points, bands at 2 k-points): 19 s on 16 vCPUs (AMD EPYC).", "Together these used 74 vCPU-minutes."]}}